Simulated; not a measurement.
{"formula": "Fe2O(BO3)", "space_group": "P2_1/c", "property": "surface energy and band edges", "of": {"face": "(1 0 -2)", "termination": "O, with OB at 0.38 Å, O at 0.82 Å, Fe at 1.26 Å and O at 1.76 Å beneath it as cut"}, "method": {"name": "r²SCAN+U (U = 2.5 eV on Fe) on a slab", "program": "dft"}, "notes": ["Those differ slightly, which adds to the error of any difference between the runs, and can by itself fail a check.", "The cut isn't flat, but goes round some atoms.", "The cut breaks 21.3 Fe–O (1.99 to 2.26 Å) bonds per nm², for the two new faces together.", "In the slab's middle, the orbitals that have a U started from the crystal's own filling. Near its faces they went on from a thinner slab's, which had started from that too. The free atoms were slightly shaken. The outer ions' other fillings weren't searched, and one may lie lower.", "The slab is bare and stoichiometric. A learned potential (PET-OMat) chose its cut and starting positions, from which r²SCAN+U relaxed it, with its middle held.", "The remaining notes are on the crystal's structure and ground state.", "In our tests on oxides, the gap in r²SCAN with a U missed measured ones by 0.5 eV on average, and was about as often too wide as too narrow.", "r²SCAN+U can choose the wrong magnetic order, or give one to a crystal that really has none.", "With a U, an order of the d orbitals can distort a crystal far more than it really does."], "caution": "Some of these results are doubtful; see the notes after them.", "structure": {"cell": {"a": 3.13, "b": 9.356, "c": 10.026, "beta": 108.17}, "sites": [["Fe", "4e", 0.0502, 0.1027, 0.3118], ["Fe", "4e", 0.3216, 0.6177, 0.5659], ["B", "4e", 0.36, 0.1672, 0.6297], ["O", "4e", 0.1341, 0.5041, 0.3869], ["O", "4e", 0.2413, 0.2432, 0.5041], ["O", "4e", 0.3695, 0.0233, 0.6294], ["O", "4e", 0.4715, 0.2414, 0.7568]], "relaxed_in": "r²SCAN+U (U = 2.5 eV on Fe)", "starting_structure": "a calculated one from the Materials Project", "slab": {"atoms": 168, "thickness_A": 17.8, "surface_cell": {"a": 9.36, "b": 10.03, "gamma": 90.0}}}, "values": {"surface_energy_J_per_m2": null, "ionisation_energy_eV": null, "electron_affinity_eV": null}, "ground_state": {"method": "r²SCAN+U", "program": "dft", "energy_above_hull_meV_per_atom": 25, "magnetic_order": "antiferromagnetic"}, "notes_on_the_results": {"notes": ["The slab, or the cell that it's set against, may not have kept the crystal's state of spins and orbitals. So its figures are unreliable, and none is given as a value.", "The remaining notes are on the crystal's structure and ground state.", "The crystal's relaxation began in space group Pnma with 28 atoms in the primitive cell, and didn't keep that symmetry.", "The crystal lies 25 meV per atom above another structure of this formula, one from the Materials Project in space group P2_1/c too but with its atoms arranged differently.", "In rougher runs, whose k-points may differ, another magnetic order lies only 1.4 meV per Fe above the one that is given, and has a gap in r²SCAN+U that is about 0.6 eV narrower."], "on_the_method": {"known_error": "None applies, since it gives no value."}}, "run_times": {"this_property": ["The learned potential PET-OMat, first guess at the structure, which DFT may not use (56 atoms): 16 s on 4 vCPUs (Intel Xeon).", "The learned potential PET-OMat, screening and relaxations of candidate slabs, 6 runs: from 7 s (at most 96 atoms) to 14 min (at most 200 atoms, 8 faces) on 16 vCPUs, summing to 27 min.", "r²SCAN+U relaxation in a fixed cell, 10 runs (spin-polarised): from 5.9 min (56 atoms, 54 k-points, 6 steps) to 75 min (168 atoms, 12 k-points, cell with vacuum, 14 steps) on 16 vCPUs (Intel Xeon), summing to 5.0 h.", "r²SCAN+U single point, 12 runs (spin-polarised): from 23 s (56 atoms, 60 k-points) to 54 min (168 atoms, 15 k-points, cell with vacuum) on 16 vCPUs, summing to 2.2 h.", "r²SCAN+U single point with band energies, 4 runs (spin-polarised): from 18 s (56 atoms, 16 k-points, bands at 1 k-point) to 21 min (168 atoms, 15 k-points, bands at 17 k-points, cell with vacuum) on 16 vCPUs (Intel Xeon), summing to 36 min.", "r²SCAN+U relaxation in a fixed cell, with its SCF unconverged, 2 runs (112 atoms, 12 k-points, spin-polarised, cell with vacuum): 2.0 to 3.4 h each on 16 vCPUs (Intel Xeon).", "r²SCAN+U relaxation in a fixed cell, out of memory (112 atoms, 12 k-points, spin-polarised, cell with vacuum): 6 s on 32 vCPUs (AMD EPYC).", "HSE06 single point with band energies (56 atoms, 16 k-points, bands at 4 k-points, spin-polarised): 2.1 min on 32 vCPUs (AMD EPYC).", "PBEsol+U single point, 2 runs (56 atoms, 6 k-points, spin-polarised): 12 to 17 s each on 4 vCPUs (AMD EPYC).", "PBEsol+U search for the lowest filling of the orbitals (56 atoms, 6 k-points, spin-polarised, light settings): 2.5 min on 16 vCPUs (AMD EPYC).", "HSE06 single point with band energies (56 atoms, 16 k-points, bands at 4 k-points, spin-polarised): 16 min on 32 vCPUs (AMD EPYC).", "Together these used 228 vCPU-hours.", "These runs were for 6 cuts of its faces together."]}}